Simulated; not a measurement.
{"formula": "Sr3US6", "space_group": "R-3c", "property": "refractive index and optical absorption", "method": {"name": "r²SCAN+rVV10 by independent particles, moved to HSE06's gap, without excitons, local fields, phonons or spin–orbit coupling", "program": "dft", "known_error": "In our tests on 54 crystals with direct gaps over 1.2 eV, it missed the refractive index measured below the gap by 3% on average, while Abbe numbers were about a quarter too high, and absorption near the edge was often only half the measured."}, "notes": ["The onsets share the error of HSE06's gap. In our three tests on gaps that end in an empty f level, HSE06 without spin–orbit coupling lay 0 to 1.1 eV above the measured optical gap.", "Coordinates of k are in the reciprocal axes of the conventional cell.", "The remaining notes are on the crystal's structure and ground state.", "With spin–orbit coupling a gap in r²SCAN+rVV10 is usually too narrow, so it needn't be nearer the real one than the gap without."], "caution": "Some of these results are doubtful; see the notes after them.", "structure": {"cell": {"a": 11.618, "c": 13.832}, "sites": [["Sr", "18e", 0.3712, 0, 0.25], ["U", "6b", 0, 0, 0], ["S", "36f", 0.0297, 0.1929, 0.3954]], "relaxed_in": "r²SCAN+rVV10", "starting_structure": "a calculated one from the Alexandria database"}, "values": {"refractive_index_at_long_wavelengths": 2.37, "electronic_permittivity": 5.61, "refractive_index_at_589_nm": 2.63, "refractive_index_at_589_nm_by_polarisation": {"across c": 2.67, "along c": 2.54}, "birefringence_at_long_wavelengths": 0.09, "birefringence_at_589_nm": 0.122, "abbe_number": null, "onset_of_direct_absorption_at_1_per_μm_eV": 2.56, "onset_above_band_gap_eV": 0.44, "onset_of_direct_absorption_at_10_per_μm_eV": 2.77, "direct_absorption_at_589_nm_per_μm": 0, "efficiency_of_an_ideal_solar_cell_0.5_μm_thick_by_direct_absorption_percent": 12.1}, "ground_state": {"method": "r²SCAN+rVV10", "program": "dft", "energy_above_hull_meV_per_atom": 44, "magnetic_order": "none"}, "notes_on_the_results": {"notes": ["Every transition is moved up by 1.15 eV, which makes the least direct gap 2.17 eV, as in HSE06. The band gap in HSE06 is 2.12 eV, and without phonons nothing is absorbed between the two.", "The transition across r²SCAN+rVV10's least direct gap, at the zone-boundary point k = (0.5, 0.5, 0), is forbidden or nearly so: its Kane energy 2|p|²/m is under 0.01 eV. The first transition at that point whose mean Kane energy is 1 eV or more lies 2.84 eV higher.", "Direct absorption that is under 1 per μm, but can still matter in a thick piece, begins at the least direct gap of 2.17 eV.", "The polarisations' onsets lie close together: their spread, from where one reaches 1 per μm to where all do, is 0.04 eV.", "Up to 9 eV, the mean ε₂, smoothed by 0.1 eV, has peaks of 5.7 at 3.0 eV and 6.2 at 5.9 eV.", "The mean index rises by 0.4071 from 656 to 486 nm, for an Abbe number of 4.0, which doesn't count, since the crystal absorbs at or near those wavelengths.", "Sunlight (AM1.5G) offers 12.0 mA/cm² above the band gap of 2.12 eV, of which a film 500 nm thick on a mirror, with no reflection at its front, absorbs 7.3. With only the radiative loss of a perfect absorber with that gap, a film's efficiency would be 12.1%. That is as uncertain as the absorption near the edge.", "The shift exceeds the gap that it corrects, so the strength of the absorption near the edge is uncertain. With an empty 5f shell, the real absorption can begin far under HSE06's gap. UO₃'s begins about 1 eV under it (Wei et al., Chem. Sci. 16, 6744, 2025), and uranyl salts absorb from 2.5 eV (Skrodzki et al., Sci. Rep. 8, 11629, 2018), though our HSE06 gives UO₂F₂ a gap of 5.0 eV. If p, d or f levels of uranium form a band edge, spin–orbit coupling mixes them, which can brighten a weak or forbidden transition, though not one that parity forbids. r²SCAN+rVV10 misplaces the f levels of uranium, so the transitions from or to them are unreliable.", "Spin–orbit coupling, which is left out, narrows the least direct gap by 0.26 eV, and may move the onsets by as much. The absorption at 589 nm could then be much stronger.", "The remaining notes are on the crystal's structure and ground state.", "At its size, the gap in r²SCAN+rVV10 is typically 20 to 40% too narrow, by our tests, and can be under half the real one."]}, "run_times": {"this_property": ["HSE06 single point (20 atoms, 32 k-points): 1.7 min on 16 vCPUs (AMD EPYC).", "r²SCAN+rVV10 single point with independent-particle optics (20 atoms, 54 k-points, 231 bands, k·p interpolation between the k-points): 4.7 min on 4 vCPUs (Intel Xeon).", "r²SCAN+rVV10 single point with independent-particle optics (20 atoms, 54 k-points, 1 k-point for the optics, 85 empty bands): 2.0 min on 4 vCPUs (Intel Xeon).", "Together these used 55 vCPU-minutes."]}}